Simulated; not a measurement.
{"formula": "FeCo2Pt6", "space_group": "Fmmm", "property": "magnetic moments under pressure", "method": {"name": "r²SCAN, from cells of slightly less and more volume with the shape and atoms relaxed, at 0 K", "program": "dft", "known_error": "In our tests of r²SCAN on three strongly magnetic metals, the net moment's fall with pressure was within 12% of the measured one in two of them, but three times too small in YFe₂, and in 29 crystals whose d ln m/d ln V was 1 or more, another meta-GGA found no magnetic order in half, and typically differed by a factor of two in the rest."}, "notes": ["The values leave out spin–orbit coupling.", "The remaining notes are on the crystal's structure and ground state.", "r²SCAN can give a metal moments that are too large, or that the real one lacks, and can choose the wrong order."], "structure": {"cell": {"a": 3.854, "b": 11.452, "c": 11.562}, "sites": [["Fe", "4a", 0, 0, 0], ["Co", "8i", 0, 0, 0.334], ["Pt", "8h", 0, 0.3421, 0], ["Pt", "16m", 0, 0.1577, 0.167]], "relaxed_in": "r²SCAN", "starting_structure": "a guess, made by putting other elements into another crystal's structure, and relaxing or resizing it with learned potentials"}, "values": {"log_moment_slope_with_log_volume": 0.31, "hydrostatic_bulk_modulus_GPa": 233}, "ground_state": {"method": "r²SCAN", "program": "dft", "energy_above_hull_meV_per_atom": 0, "magnetic_order": "ferromagnetic"}, "notes_on_the_results": {"notes": ["With 2% less and more volume (steps of 0.02 in ln V), and the shape and atoms relaxed, in the same magnetic order, the pressure changes by +4.91 and −4.42 GPa, which is a bulk modulus of 233 GPa. Each 1% of volume changes a by 0.30%, b by 0.40% and c by 0.30%.", "The integral of the spin density's size, which is 1.13 μB per atom, changes by −0.61% when squeezed and by +0.62% when stretched, so d ln m/d ln V is 0.31. The net moment changes by −0.046 and +0.051 μB per formula unit."]}, "run_times": {"this_property": ["r²SCAN relaxation in a fixed cell, 6 runs (9 atoms, 648 k-points, spin-polarised): from 18 s to 40 s (both of those: 3 steps) on 16 vCPUs, summing to 3.0 min."]}}